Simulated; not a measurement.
{"formula": "Ce2TaIr4Si3", "space_group": "P-4m2", "property": "orbital make-up of the electronic states", "method": {"name": "r²SCAN, with Löwdin's projections of the states", "program": "our DFT code", "known_error": "In our tests on 61 crystals, our DFT code and VASP agreed within 0.05 eV on a centre and 1 point on a share nine times in ten, but another choice of orbitals often changes a share by 10 to 60% of itself, and typically moves a centre by 0.1 eV, or by 0.3 for an early metal's d and 0.7 for a metal's p."}, "notes": ["Our DFT code projects the states on free atoms' orbitals, made orthogonal by Löwdin's method, and our own script averages over energy, so counts and shares are approximate.", "A shell's centre is the mean energy of the middle 80% of its filled states, over all its element's atoms, and its marks are the means around their 10% and 90% points. Its count includes its share of the bonds, so a formally empty shell has one too.", "Energies are from the Fermi level, and states are counted down to −12 eV, or −17 for Ce 5d, Ta 5d and Si 3p. A shell may have gaps between its marks, so its centre is a mean and needn't be a level. Weight in a distant band can pull a mark far out, and the centre too.", "Densities of states are of both spins, and are converged to about 5%, except beside narrow peaks and in dips. Those at the Fermi level are averaged over about 0.1 eV, so beside a steep edge they take in its tail.", "The rest of the states lies in shells that aren't named, such as most elements' outer s, or in no orbital, as between the atoms. Most metals' empty p shells aren't projected on, so their neighbours' counts and shares take in part of that weight.", "The d shell of Ce is wide enough to take in part of the neighbours' states, so its weight in the filled states and at the Fermi level can be too high.", "The remaining notes are on the crystal's structure and ground state.", "r²SCAN leaves the 4f electron of trivalent Ce at the Fermi level, which can make an insulator a metal. A partly filled 4f shell has several states in r²SCAN, and a calculation can end in one that is up to 0.1 eV per atom above the lowest.", "r²SCAN can give a metal moments that are too large, or that the real one lacks, and can choose the wrong order."], "caution": "The crystal's structure or ground state is in some doubt; see the notes after the results.", "structure": {"cell": {"a": 4.151, "c": 10.288}, "sites": [["Ce", "2g", 0, 0.5, 0.2573], ["Ta", "1a", 0, 0, 0], ["Ir", "1c", 0.5, 0.5, 0.5], ["Ir", "1d", 0, 0, 0.5], ["Ir", "2g", 0, 0.5, 0.8589], ["Si", "1b", 0.5, 0.5, 0], ["Si", "2g", 0, 0.5, 0.6246]], "relaxed_in": "r²SCAN", "starting_structure": "a calculated one from the Alexandria database"}, "values": {"filled_shells": {"Ce 5d": {"electrons_per_atom": 2.4, "centre_eV": -2.8, "lower_mark_eV": -7.3, "upper_mark_eV": -0.3}, "Ce 4f": {"electrons_per_atom": 1.1, "centre_eV": -0.59, "lower_mark_eV": -3.0, "upper_mark_eV": -0.1}, "Ta 5d": {"electrons_per_atom": 3.9, "centre_eV": -3.0, "lower_mark_eV": -5.7, "upper_mark_eV": -0.3}, "Ir 5d": {"electrons_per_atom": 8.0, "centre_eV": -3.51, "lower_mark_eV": -5.6, "upper_mark_eV": -1.6}, "Si 3p": {"electrons_per_atom": 2.8, "centre_eV": -4.02, "lower_mark_eV": -6.3, "upper_mark_eV": -0.8}}, "states_at_the_fermi_level_per_eV_per_atom": 0.85, "mean_states_per_eV_per_atom_in_ranges_from_the_fermi_level": {"−1.5 to 0 eV": 0.67, "−0.3 to 0 eV": 0.88, "0 to 0.3 eV": 0.85, "0 to 1.5 eV": 1.98}, "shares_at_the_fermi_level_percent": {"Ce 4f": 37, "Ta 5d": 17, "Ce 5d": 16, "Ir 5d": 13, "Si 3p": 9, "the rest": 8}, "states_at_the_fermi_level_per_eV_per_atom_of_its_element": {"Ce 5d": 0.7, "Ce 4f": 1.58, "Ta 5d": 1.44, "Ir 5d": 0.28, "Si 3p": 0.25}}, "ground_state": {"method": "r²SCAN", "program": "our DFT code", "energy_above_hull_meV_per_atom": 0, "magnetic_order": "antiferromagnetic", "kind_of_order_is_decided_in_this_method": false}, "notes_on_the_results": {"notes": ["Within 1.5 eV of the Fermi level the density of states, per eV and atom and averaged over about 0.1 eV, is highest (4.20) at +1.10 eV. It stays above half of that from +0.88 to +1.33 eV. Within 1.5 eV of the Fermi level it is lowest (0.41) at the lower end of that range.", "These states are calculated without spin–orbit coupling, which would split Ce 4f, Ir 5d and Ta 5d.", "The remaining notes are on the crystal's structure and ground state.", "The magnetic order is undecided, since the lowest states are too close to rank with confidence."]}, "run_times": {"this_property": ["Our DFT code, r²SCAN single point with density of states (20 atoms, 243 k-points, 1,024-point k-mesh for the density of states, spin-polarised): 1.8 min on 16 vCPUs (AMD EPYC)."]}}